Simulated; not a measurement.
{"formula": "Sr3Ce2UAs6", "space_group": "C2/m", "property": "orbital make-up of the electronic states", "method": {"name": "r²SCAN+rVV10, with Löwdin's projections of the states", "program": "our DFT code", "known_error": "In our tests on 61 crystals, our DFT code and VASP agreed within 0.05 eV on a centre and 1 point on a share nine times in ten, but another choice of orbitals often changes a share by 10 to 60% of itself, and typically moves a centre by 0.1 eV, or by 0.3 for an early metal's d and 0.7 for a metal's p."}, "notes": ["Our DFT code projects the states on free atoms' orbitals, made orthogonal by Löwdin's method, and our own script averages over energy, so counts and shares are approximate.", "A shell's centre is the mean energy of the middle 80% of its filled states, over all its element's atoms, and its marks are the means around their 10% and 90% points. Its count includes its share of the bonds, so a formally empty shell has one too.", "Energies are from the Fermi level, and states are counted down to −12 eV, or −17 for Ce 5d, U 6d, As 4s and As 4p. A shell may have gaps between its marks, so its centre is a mean and needn't be a level. Weight in a distant band can pull a mark far out, and the centre too.", "In reality the 5f states of U are much changed by spin–orbit coupling and by correlation, which are left out, so their figures are only a rough guide.", "Densities of states are of both spins, and are converged to about 5%, except beside narrow peaks and in dips. Those at the Fermi level are averaged over about 0.1 eV, so beside a steep edge they take in its tail.", "Most metals' empty p shells aren't projected on, so their neighbours' counts and shares take in part of that weight.", "The empty d shell of Sr is projected on for the shares, and not for the counts.", "The d shells of Sr, Ce and U are wide enough to take in part of the neighbours' states, so their weight in the filled states and at the Fermi level can be too high.", "These states are calculated without spin–orbit coupling, which would split Ce 4f.", "The remaining notes are on the crystal's structure and ground state.", "r²SCAN leaves the 4f electron of trivalent Ce at the Fermi level, which can make an insulator a metal. A partly filled 4f shell has several states in r²SCAN, and a calculation can end in one that is up to 0.1 eV per atom above the lowest.", "A partly filled 5f shell has several states in r²SCAN, and a calculation can end in one that is up to 0.1 eV per atom above the lowest, with another gap and another ranking of the magnetic orders. In our tests, r²SCAN's volumes for metals with moments on uranium ran from 4% too small to 7% too large.", "r²SCAN+rVV10 can give a metal moments that are too large, or that the real one lacks, and can choose the wrong order."], "caution": "The crystal's structure or ground state is in some doubt; see the notes after the results.", "structure": {"cell": {"a": 7.445, "b": 12.894, "c": 7.503, "beta": 109.33}, "sites": [["Sr", "2a", 0, 0, 0], ["Sr", "4g", 0, 0.3311, 0], ["Ce", "4h", 0, 0.1663, 0.5], ["U", "2d", 0, 0.5, 0.5], ["As", "4i", 0.2528, 0, 0.7199], ["As", "8j", 0.2341, 0.3393, 0.7206]], "relaxed_in": "r²SCAN+rVV10", "starting_structure": "a calculated one from the Alexandria database"}, "values": {"filled_shells": {"Ce 5d": {"electrons_per_atom": 2.1, "centre_eV": null, "lower_mark_eV": null, "upper_mark_eV": -1.2}, "Ce 4f": {"electrons_per_atom": 1.0, "centre_eV": -0.49, "lower_mark_eV": -1.5, "upper_mark_eV": 0.0}, "U 6d": {"electrons_per_atom": 2.7, "centre_eV": null, "lower_mark_eV": null, "upper_mark_eV": -1.4}, "U 5f": {"electrons_per_atom": 2.8, "centre_eV": -0.91, "lower_mark_eV": -1.7, "upper_mark_eV": -0.6}, "As 4s": {"electrons_per_atom": 1.6, "centre_eV": -9.71, "lower_mark_eV": -10.1, "upper_mark_eV": -9.1}, "As 4p": {"electrons_per_atom": 4.1, "centre_eV": -1.67, "lower_mark_eV": -2.8, "upper_mark_eV": -0.8}}, "states_at_the_fermi_level_per_eV_per_atom": 0.9, "mean_states_per_eV_per_atom_in_ranges_from_the_fermi_level": {"−1.5 to 0 eV": 0.93, "−0.3 to 0 eV": 0.26, "0 to 0.3 eV": 0.3, "0 to 1.5 eV": 1.8}, "shares_at_the_fermi_level_percent": {"Ce 4f": 98, "As 4p": 1}, "states_at_the_fermi_level_per_eV_per_atom_of_its_element": {"Sr 4d": 0.015, "Ce 5d": 0.012, "Ce 4f": 5.32, "U 6d": 0.008, "U 5f": 0.04, "As 4s": 0.0, "As 4p": 0.01}}, "ground_state": {"method": "r²SCAN+rVV10", "program": "our DFT code", "energy_above_hull_meV_per_atom": 0, "magnetic_order": "antiferromagnetic"}, "notes_on_the_results": {"notes": ["Part of Ce 5d lies far down, among the s bands, which pull its lower mark down to −9.0 eV, and can pull its centre too, which comes out at −2.54 eV, so neither is given as a value.", "Part of U 6d lies far down, among the s bands, which pull its lower mark down to −9.8 eV, and can pull its centre too, which comes out at −3.11 eV, so neither is given as a value.", "Within 1.5 eV of the Fermi level the density of states, per eV and atom and averaged over about 0.1 eV, is highest (4.69) at +1.20 eV. It stays above half of that from +1.02 to +1.38 eV. Unaveraged, it is under 0.002, as in a gap or a very light band, from about −0.52 to −0.07 eV.", "The remaining notes are on the crystal's structure and ground state.", "One compound that might be among its lowest competing phases, Ce₅UAs₆ (from Alexandria, space group C2/m, with 12 atoms in its primitive cell), went uncalculated, so the energy above the hull may be too low.", "The ground state's moments on uranium are the spins alone, without the orbital moments that spin–orbit coupling brings. The real moments on uranium, and their order, may be quite different, and in many such metals they vanish.", "The ground state's Fermi level lies less than 0.1 eV above a gap of about 0.5 eV, with 2 electrons between them for every 24 atoms, and less than 0.1 eV below a gap of about 0.4 eV, with 2 holes between them for every 24 atoms. DFT can miss strong correlation in the 5f bands of uranium, so the real states at the Fermi level may be quite different."]}, "run_times": {"this_property": ["Our DFT code, r²SCAN+rVV10 single point with density of states, 2 runs (24 atoms, 108 k-points, 605-point k-mesh for the density of states, spin-polarised): 6.8 to 8.7 min each on 16 vCPUs (Intel Xeon).", "Of these, the runs added for the analysis of the shells (methods run: r²SCAN+rVV10) used 1.8 vCPU-hours.", "Of these, the runs added for the analysis of the Fermi level (methods run: r²SCAN+rVV10) used 2.3 vCPU-hours.", "A calculation may also rest on runs that weren't added for it."]}}